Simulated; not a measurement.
{"formula": "ZnBeSe2", "space_group": "I-42d", "property": "barrier to an ion's migration", "of": {"ion": "Zn", "charge": 2, "mechanism": "vacancy", "path": "the easiest"}, "method": {"name": "r²SCAN in a supercell, on paths from nudged elastic bands in the learned potential PET-MAD", "program": "The DFT code, with UPET 0.3.1 and ASE 3.30 for the paths", "known_error": "For doubly charged ions in crystals without moments we have compared only four barriers with measurements, which plain r²SCAN missed by 0.1 to 0.3 eV, three of them too low."}, "notes": ["The barrier is the least energy, above the lowest form of one isolated vacancy, at which the hops that were found join into an endless path. The energy to make the vacancy, its binding to other defects, and zero-point motion are left out.", "The supercell has 64 atoms and repeats every 10.9 Å, with the crystal's lattice held. The vacancy is made by removing Zn²⁺, against a uniform background charge, so no polaron goes with it.", "The potential's own figures, the neighbours at the saddle and the size corrections come from structures that the learned potential PET-MAD relaxed and DFT didn't. The potential was trained on r²SCAN, and has no notion of charge.", "Each energy has its own size correction, for the strain between the defect and its periodic copies, which the potential finds in a cell of 320 atoms. By a sum over point charges, the charge's interaction with its copies makes the barrier too high by about 0.6 eV divided by the static permittivity, which wasn't calculated.", "The search follows a limited number of forms and hops, and can miss a lower path.", "Fixed settings of the search for hops, unless a run says otherwise: BFGS relaxes the defect's forms to 0.015 eV/Å or for 150 steps, whichever comes first. Each hop is first relaxed halfway along, in up to 5 of the roomiest ways past the atoms in between. Only hops that may bear on a barrier, and a few more, get a band, by one of those ways. Another way gets one only if its middle lies below that band's top, so a lower way can be missed. A band starts with 5 to 9 images between its ends, and has springs of 1 eV/Å² and the improved tangent. FIRE moves it to 0.3 eV/Å or for 25 steps, and then, with its top image climbing and looser limits for the others, to 0.04 eV/Å or for 80 steps. A band that passes a resting place is split there. A top image that hasn't settled is then moved on its own, by BFGS. A hop is given up if its ends relax to other places, if over 0.12 eV/Å is left on its top image, or if an atom jumps over 2.2 Å between images. In a larger cell BFGS relaxes each form and saddle to 0.01 eV/Å or for 110 steps, with a saddle kept from moving along its unstable mode, or along its band if none is found. It counts as lost there if its fastest atom's distance to one of its 4 nearest neighbours changes by over 0.3 Å. Any band still running 120 minutes into the search is stopped, and so is any relaxation at 180 minutes.", "Fixed settings of the denser bands in PET-MAD: up to 12 hops that still have no saddle, and may decide the easiest path or the barrier that was asked for, get such bands from two starts, and keep the lower. Those have 7 to 35 images between their ends, whatever number the run has set, and springs of 5 eV/Å². FIRE moves them whole for up to 250 steps, and only then do their top images climb, by BFGS. They are given up 220 minutes into the search, and in this potential the search's other two limits on time are 180 minutes longer than usual.", "Fixed settings of DFT's correction of a hop: it takes up to 10 quasi-Newton steps, which start from the potential's force constants and move no atom over 0.2 Å. They end once the next is predicted to change the energy by under 0.02 eV, or 0.06 after the last that is allowed, and that change is added. A saddle whose first forces reach 0.15 eV/Å (rms) is also tested by a step off it, if any step is left.", "The remaining notes are on the crystal's structure and ground state.", "The gap in r²SCAN is typically 20 to 30% too narrow, by our tests."], "caution": "Some of these results are doubtful; see the notes after them.", "values": {"barrier_eV": 0.98, "path_crosses_the_crystal": "in all three directions", "hops_calculated_in_DFT": [{"between": "two Zn sites", "length_Å": 3.81, "direction": "along ⟨201⟩", "saddle_above_the_lowest_form_eV": 0.98}], "neighbours_of_the_moving_ion": {"at_the_limiting_saddle": "3 Se at 2.33 to 2.68 Å, 2 more Se at 2.77 Å and 2 Be at 2.98 Å", "nearest_other_atom_there": "Se at 3.38 Å", "nearest_Se_there_had_they_not_moved": "2.12 to 2.81 Å", "nearest_Se_when_it_is_on_its_lattice_site": "4 at 2.45 Å"}, "size_correction_in_the_barrier_eV": -0.03, "by_the_learned_potential_alone": {"barrier_eV": 0.99, "energies_along_the_limiting_hop_without_size_correction_eV": [0.0, 0.22, 0.63, 0.93, 1.02, 0.91, 0.6, 0.22, 0.0], "limiting_hop_bows_by_Å": 0.7}}, "structure": {"cell": {"a": 5.434, "c": 10.711}, "sites": [["Zn", "4a", 0, 0, 0], ["Be", "4b", 0, 0, 0.5], ["Se", "8d", 0.2815, 0.25, 0.125]], "relaxed_in": "r²SCAN", "starting_structure": "a calculated one, made by putting other elements into a structure from the Materials Project or the Crystallography Open Database and relaxing it with the learned potential PET-OMat"}, "ground_state": {"method": "r²SCAN", "program": "dft", "energy_above_hull_meV_per_atom": 10, "magnetic_order": "none"}, "notes_on_the_results": {"notes": ["For the vacancy and the saddle, DFT's energy is that of a structure which the potential relaxed and DFT didn't, since DFT's forces on it were already small.", "On the potential's vacancy and saddle, r²SCAN found forces of 0.04 eV/Å (rms), for which the change from relaxing, under 0.02 eV, was only estimated.", "Of 2 candidate hops, the potential has a finished band for 1. Those with no finished band include one of 5.43 Å along a, whose roughly relaxed middle lies at 2.30 eV.", "In the supercell the potential has 1.02 eV for the saddle that limits its own easiest path, and on the same structures, with no atom moved, a second potential, PET-OMat, has 0.95 eV."]}, "run_times": {"this_property": ["The learned potential PET-MAD, relaxations and nudged elastic bands for a vacancy's hops, then single points of the smaller cell in PET-OMat (63 atoms, at least 1 path, minima and saddles relaxed again with 319 atoms): 1.7 min on 16 vCPUs (AMD EPYC).", "The learned potential PET-MAD, finite-difference Hessian to precondition DFT's steps, 2 runs (63 atoms): 45 to 46 s each on 4 vCPUs (AMD EPYC).", "r²SCAN single point, 2 runs (63 atoms, 1 k-point, charged cell): 26 to 37 s each on 4 vCPUs (Intel Xeon).", "Together these used 37 vCPU-minutes."]}}